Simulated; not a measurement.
{"formula": "Ag3SF", "space_group": "R3", "property": "Bader charges", "method": {"name": "r²SCAN, with Bader's analysis of the density", "program": "our DFT code", "known_error": "In our tests on over 100 crystals, our DFT code's and VASP's mean charges of an element differed by 0.01 e in the median, and by about 0.3 e at most, in perchlorates, where our DFT code's match a calculation with all the electrons."}, "notes": ["A Bader charge is not an oxidation state: in a salt it's usually smaller, and in an alloy it also counts how the atoms share the space.", "Our own script averages the atoms' charges, and gives any maximum of the density on a bond between two like atoms of a non-metal or metalloid to those atoms.", "The remaining notes are on the crystal's structure and ground state.", "r²SCAN puts Cu's and Ag's filled d levels too high, so such a compound's gap is typically 0.6 to 1.1 eV too narrow, and can close."], "caution": "The crystal's structure or ground state is in some doubt; see the notes after the results.", "values": {"mean_charges_e": {"Ag": 0.47, "S": -0.65, "F": -0.77}, "mean_basin_volumes_Å3": {"Ag": 20.6, "S": 20.1, "F": 14.6}}, "structure": {"cell": {"a": 6.124, "c": 8.911}, "sites": [["Ag", "9b", 0.0073, 0.2827, 0], ["S", "3a", 0, 0, 0.2002], ["F", "3a", 0, 0, 0.6123]], "relaxed_in": "r²SCAN", "starting_structure": "a calculated one, made by putting other elements into a structure from the Materials Project or the Crystallography Open Database and relaxing it with the learned potential PET-OMat"}, "ground_state": {"method": "r²SCAN", "program": "our DFT code", "energy_above_hull_meV_per_atom": 27, "magnetic_order": "none"}, "notes_on_the_results": {"notes": ["The remaining notes are on the crystal's structure and ground state.", "The crystal's relaxation moved far from the starting structure.", "Another structure of this formula, one from Alexandria in space group P2_1/c, lies 20 meV per atom below the crystal."]}, "run_times": {"this_property": ["Our DFT code, r²SCAN single point with Bader charges (5 atoms, 432 k-points): 14 s on 4 vCPUs (AMD EPYC)."]}}